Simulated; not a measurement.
{"formula": "MgCd2Te3", "space_group": "Cc", "property": "electronic permittivity and Born charges", "method": {"name": "HSE06 perturbation theory, with the ions held, on the structure from r²SCAN+rVV10", "program": "dft", "known_error": "In our tests of HSE06 on 19 crystals without moments, the electronic permittivity was typically 2% from the measured one, and at worst 35% too low."}, "notes": ["Those differ slightly, which adds to the error of any difference between the runs, and can by itself fail a check.", "The indices and the reflectance, at normal incidence, hold well below the gap and above the vibrations, and the polarisability is by Clausius and Mossotti's relation. A single permittivity is a mean over directions, and the single index and the reflectance follow from the mean electronic permittivity. The principal indices are listed lowest first, and the birefringence is their spread.", "Tensors have x along a and y in the plane of a and b, and a Born tensor is that of the atom at its site's listed position, with a row for each direction of the field. An element's sites are numbered in the structure's order.", "The structure's stability wasn't tested in HSE06.", "The values leave out spin–orbit coupling.", "The remaining notes are on the crystal's structure and ground state.", "The gap in r²SCAN+rVV10 is typically 20 to 30% too narrow, by our tests.", "With spin–orbit coupling a gap in r²SCAN+rVV10 is usually too narrow, so it needn't be nearer the real one than the gap without."], "caution": "Some of these results are doubtful; see the notes after them.", "values": {"electronic_permittivity": 6.22, "refractive_index": 2.49, "principal_refractive_indices": [2.492, 2.493, 2.496], "birefringence": 0.004, "reflectance_below_the_gap": 0.183, "electronic_polarisability_Å3_per_formula_unit": 31.1, "electronic_permittivity_tensor": [[6.21, 0, 0], [0, 6.21, 0], [0, 0, 6.23]], "born_charges_e": [{"site": "Mg", "mean": 1.94, "tensor": [[1.94, -0.02, 0.03], [-0.02, 1.96, -0.1], [0.04, 0.12, 1.91]]}, {"site": "Cd1", "mean": 2.17, "tensor": [[2.16, 0.1, 0.04], [-0.14, 2.16, -0.1], [0.03, 0.12, 2.18]]}, {"site": "Cd2", "mean": 2.17, "tensor": [[2.17, 0.11, -0.06], [-0.13, 2.15, -0.01], [-0.06, 0.01, 2.18]]}, {"site": "Te1", "mean": -2.1, "tensor": [[-2.09, 0.02, 0.03], [0, -2.09, -0.02], [0.03, -0.01, -2.11]]}, {"site": "Te2", "mean": -2.1, "tensor": [[-2.1, 0.01, -0.03], [-0.01, -2.08, -0.03], [-0.02, 0, -2.13]]}, {"site": "Te3", "mean": -2.07, "tensor": [[-2.08, 0, -0.01], [0, -2.11, -0.03], [-0.01, 0, -2.03]]}]}, "structure": {"cell": {"a": 7.946, "b": 13.766, "c": 7.953, "beta": 109.47}, "sites": [["Mg", "4a", 0, 0.0829, 0], ["Cd", "4a", 0.0007, 0.2493, 0.5018], ["Cd", "4a", 0.0013, 0.4166, 0.0012], ["Te", "4a", 0.3715, 0.0836, 0.1244], ["Te", "4a", 0.3776, 0.2522, 0.6251], ["Te", "4a", 0.3784, 0.4189, 0.1291]], "relaxed_in": "r²SCAN+rVV10", "starting_structure": "a calculated one from the Alexandria database"}, "ground_state": {"method": "r²SCAN+rVV10", "program": "dft", "energy_above_hull_meV_per_atom": 2, "magnetic_order": "none"}, "notes_on_the_results": {"notes": ["The field's k-mesh was a little too coarse. So HSE06's response is corrected by two thirds of the change that r²SCAN shows from that mesh to a converged one, since HSE06's electronic permittivity changed by about that share in our tests. Uncorrected, the mean electronic permittivity is 6.12."]}, "run_times": {"this_property": ["HSE06 single point (12 atoms, 18 k-points): 29 s on 16 vCPUs (AMD EPYC).", "HSE06 DFPT permittivity and Born charges with their ground state, 2 runs (12 atoms): 13 min (18 k-points) and 25 min (36 k-points) on 32 vCPUs (AMD EPYC).", "r²SCAN DFPT permittivity and Born charges with their ground state, 2 runs (12 atoms): 1.7 min (18 k-points) and 3.0 min (36 k-points) on 16 vCPUs (AMD EPYC).", "r²SCAN DFPT permittivity and Born charges with their ground state (12 atoms, 36 k-points, 180-point k-mesh for the density and further k-points of its own for the field's response): 9 s on one H100 GPU.", "Together these used 22 vCPU-hours and 9 s of an H100."]}}